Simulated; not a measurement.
{"formula": "TiMo2Te6", "space_group": "C2/m", "property": "orbital make-up of the electronic states", "method": {"name": "r²SCAN+rVV10, with Löwdin's projections of the states", "program": "our DFT code", "known_error": "In our tests on 61 crystals, our DFT code and VASP agreed within 0.05 eV on a centre and 1 point on a share nine times in ten, but another choice of orbitals often changes a share by 10 to 60% of itself, and typically moves a centre by 0.1 eV, or by 0.3 for an early metal's d and 0.7 for a metal's p."}, "notes": ["Our DFT code projects the states on free atoms' orbitals, made orthogonal by Löwdin's method, and our own script averages over energy, so counts and shares are approximate.", "A shell's centre is the mean energy of the middle 80% of its filled states, over all its element's atoms, and its marks are the means around their 10% and 90% points. Its count includes its share of the bonds, so a formally empty shell has one too.", "Energies are from the Fermi level, and states are counted down to −17 eV. A shell may have gaps between its marks, so its centre is a mean and needn't be a level. Weight in a distant band can pull a mark far out, and the centre too.", "Densities of states are of both spins, and are converged to about 5%, except beside narrow peaks and in dips. Those at the Fermi level are averaged over about 0.1 eV, so beside a steep edge they take in its tail.", "The rest of the states lies in shells that aren't named, such as most elements' outer s, or in no orbital, as between the atoms. Most metals' empty p shells aren't projected on, so their neighbours' counts and shares take in part of that weight.", "These states are calculated without spin–orbit coupling, which would split Te 5p."], "values": {"filled_shells": {"Ti 3d": {"electrons_per_atom": 2.8, "centre_eV": -2.33, "lower_mark_eV": -6.0, "upper_mark_eV": -0.7}, "Mo 4d": {"electrons_per_atom": 5.4, "centre_eV": -2.58, "lower_mark_eV": -6.1, "upper_mark_eV": -0.8}, "Te 5s": {"electrons_per_atom": 1.8, "centre_eV": -11.35, "lower_mark_eV": -12.4, "upper_mark_eV": -7.6}, "Te 5p": {"electrons_per_atom": 4.2, "centre_eV": -3.01, "lower_mark_eV": -5.1, "upper_mark_eV": -0.9}}, "states_at_the_fermi_level_per_eV_per_atom": 0.35, "mean_states_per_eV_per_atom_in_ranges_from_the_fermi_level": {"−1.5 to 0 eV": 0.63, "−0.3 to 0 eV": 0.34, "0 to 0.3 eV": 0.39, "0 to 1.5 eV": 0.69}, "shares_at_the_fermi_level_percent": {"Te 5p": 50, "Mo 4d": 28, "Ti 3d": 19, "Te 5s": 1, "the rest": 3}, "states_at_the_fermi_level_per_eV_per_atom_of_its_element": {"Ti 3d": 0.6, "Mo 4d": 0.44, "Te 5s": 0.005, "Te 5p": 0.26}}, "structure": {"cell": {"a": 15.235, "b": 3.586, "c": 9.537, "beta": 113.13}, "sites": [["Ti", "2a", 0, 0, 0], ["Mo", "4i", 0.3091, 0, 0.6261], ["Te", "4i", 0.0386, 0, 0.3082], ["Te", "4i", 0.3184, 0, 0.3518], ["Te", "4i", 0.3562, 0, 0.9546]], "relaxed_in": "r²SCAN+rVV10", "starting_structure": "a calculated one from the Alexandria database"}, "ground_state": {"method": "r²SCAN+rVV10", "program": "our DFT code", "energy_above_hull_meV_per_atom": 69, "magnetic_order": "none"}, "notes_on_the_results": {"notes": ["Within 1.5 eV of the Fermi level the density of states, per eV and atom and averaged over about 0.1 eV, is highest (1.64) at +1.15 eV. It stays above half of that from +0.98 to +1.33 eV. Within 1.5 eV of the Fermi level it is lowest (0.27) at +0.35 eV."]}, "run_times": {"this_property": ["Our DFT code, r²SCAN+rVV10 single point with density of states (9 atoms, 400 k-points, 2,888-point k-mesh for the density of states): 74 s on 16 vCPUs (AMD EPYC)."]}}